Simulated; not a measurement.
{"formula": "ZnSnAs0.5P1.5", "space_group": "I-42d", "property": "random alloy", "of": {"alloy": "ZnSn(As1-xPx)2", "x": 0.75}, "method": {"name": "r²SCAN+rVV10 on a special quasirandom cell of 96 atoms, at 0 K and without the entropy of mixing; the gap is HSE06's without spin–orbit coupling, self-consistent on one k-point, plus what a dense mesh adds in the end members, and with degenerate band edges averaged", "program": "The DFT code, and icet 4.0 for the arrangement", "known_error": "In our tests on 14 alloys of tetrahedral semiconductors, the gap (with spin–orbit coupling, where that was calculated) was on average 0.2 eV narrower than the measured one (mostly at low temperature); outside the nitrides the bowing was on average 0.1 eV off, and usually too small; and six alloys' interaction parameters lay on average 0.03 eV from those fitted to phase diagrams, usually above."}, "notes": ["The distances are means over each shared site's 4 nearest atoms.", "Coordinates of k are in the reciprocal axes of the conventional cell."], "structure": {"cell": {"a": 5.681, "c": 11.393}, "sites": [["Zn", "4a", 0, 0, 0], ["Sn", "4b", 0, 0, 0.5], [{"As": 0.25, "P": 0.75}, "8d", 0.2271, 0.25, 0.125]], "relaxed_in": "r²SCAN+rVV10", "starting_structure": "one between the relaxed ZnSnAs2 and ZnSnP2, both begun in the structure of ZnSnAs2, which is a measured one from the Crystallography Open Database"}, "values": {"band_gap_eV": 1.47, "band_gap_with_spin_orbit_eV": 1.43, "gap_type": "direct", "valence_top_at": "Γ", "conduction_bottom_at": "Γ", "gaps_to_the_conduction_edge_at_other_points_eV": {"zone-boundary point k = (0.5, 0.5, 0)": 1.74}, "bowing_at_this_x_eV": 0.11, "end_members_gaps_in_this_structure_eV": {"ZnSnAs2": 0.76, "ZnSnP2": 1.73}, "mixing_energy_meV_per_atom": 3.1, "interaction_parameter_eV_per_shared_site": 0.033, "formation_energy_eV_per_atom": -0.259, "density_g_per_cm3": 4.84, "volume_Å3_per_atom": 22.98, "volume_above_vegards_law_percent": 0.0, "mean_nearest_neighbour_distances_Å": {"Zn–As": 2.45, "Zn–P": 2.37, "Sn–As": 2.59, "Sn–P": 2.52}}, "ground_state": {"method": "r²SCAN+rVV10", "program": "dft", "energy_above_hull_meV_per_atom": 3}, "notes_on_the_results": {"notes": ["The gap with spin–orbit coupling is HSE06's, less the 0.04 eV that the coupling takes from r²SCAN+rVV10's gap in this cell.", "The structure is the supercell's average, in ZnSnAs2's symmetry, and the atoms lie up to 0.14 Å from its sites. A learned potential took the relaxation's first steps, and DFT finished it.", "The formation energy is relative to hcp Zn, grey Sn, grey As and black P (measured enthalpies usually start from red P or else from white P, which lies higher)."]}, "run_times": {"this_property": ["r²SCAN+rVV10 single point, 6 runs (8 atoms): from 6 s (75 k-points) to 12 s (75 k-points, spin-polarised) on 4 vCPUs (AMD EPYC), summing to 54 s.", "r²SCAN+rVV10 relaxation (8 atoms, 5×5×5 k-mesh, 5 steps): 11 s on 4 vCPUs (AMD EPYC).", "r²SCAN+rVV10 single point with band energies, 2 runs (8 atoms, 147 k-points): 7 s (bands at 3 k-points) and 15 s (bands at 70 k-points) on 4 vCPUs (AMD EPYC).", "r²SCAN+rVV10+SOC single point with band energies, 2 runs (8 atoms, 75 k-points): 11 s (bands at 8 k-points) and 13 s (with a search for the band edges over many further k-points) on 16 vCPUs (AMD EPYC).", "The learned potential PET-MAD, first guess at the structure, which DFT may not use (8 atoms): 8 s on 4 vCPUs (AMD EPYC).", "r²SCAN+rVV10 single point, 4 runs (8 atoms): from 10 s (200 k-points) to 14 s (96 k-points) on 4 vCPUs (AMD EPYC), summing to 47 s.", "r²SCAN+rVV10 relaxation (8 atoms, 75 k-points, 5 steps): 13 s on 4 vCPUs (AMD EPYC).", "r²SCAN+rVV10 relaxation (96 atoms, 2×2×2 k-mesh, 5 steps): 89 s on 16 vCPUs (AMD EPYC).", "r²SCAN+rVV10 single point with band energies, 4 runs (8 atoms): from 4 s (75 k-points, bands at 16 k-points) to 11 s (75 k-points, bands at 38 k-points) on 4 vCPUs (AMD EPYC), summing to 33 s.", "r²SCAN+rVV10 single point with band energies (96 atoms, 1 k-point, bands at 3 k-points): 27 s on 16 vCPUs (AMD EPYC).", "The learned potential PET-MAD, relaxations of the shaken end members, with the choice of their supercell (96 atoms): 95 s on 4 vCPUs (AMD EPYC).", "HSE06 single point with band energies, 4 runs (8 atoms, bands at 5 k-points): from 16 s to 23 s (both of those: 75 k-points) on 16 vCPUs (AMD EPYC), summing to 77 s.", "icet and the learned potential PET-MAD, search for a special quasirandom structure, and its relaxation to start DFT from (96 atoms): 60 s on 4 vCPUs (AMD EPYC).", "r²SCAN+rVV10+SOC single point with band energies, 2 runs (8 atoms, 12 k-points, bands at 5 k-points): 18 to 24 s each on 4 vCPUs (AMD EPYC).", "r²SCAN+rVV10+SOC single point with band energies (96 atoms, 1 k-point, bands at 1 k-point): 78 s on 16 vCPUs (AMD EPYC).", "HSE06 single point with unfolded bands (96 atoms, 1 k-point, bands at 2 k-points): 17 min on 32 vCPUs (AMD EPYC).", "Together these used 11 vCPU-hours.", "Of these, the runs added for a random alloy's supercell (methods run: r²SCAN+rVV10, a learned potential, HSE06, r²SCAN+rVV10+SOC) used 11 vCPU-hours.", "A calculation may also rest on runs that weren't added for it.", "Its runs, timed or not, include those on its pure end members."]}}